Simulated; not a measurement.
{"formula": "Pa2AsN2", "space_group": "P-3m1", "property": "relaxed structure and formation energy", "method": {"name": "r²SCAN", "program": "dft", "known_error": "On compounds of Pa to Cm in our tests, with or without rVV10, it missed over 50 measured formation enthalpies by 0.07 to 0.08 eV per atom and 147 volumes by 2.2% on average. Its competing phases and elements may have used any of our builds. Put on one zero, their energies agreed within 0.13 meV per atom in nine of ten, but about one magnetic run in fifty ended in another state."}, "notes": ["A learned potential took the relaxation's first steps, and DFT finished it. No distortion of lower symmetry was looked for, except any that an order of spins or orbitals brings, so the crystal may be unstable against one.", "The values with spin–orbit coupling rest on a further run, with no atom moved and the spins started along c. All the others leave it out. With Pa to Cm we haven't tested the coupling's effect on the formation energy against measurement, and it can differ much between functionals and between programs.", "The hull is built from a list of measured and predicted phases of these elements, in the same method. Most of those were relaxed by a learned potential and then loosely by DFT, which in a few left the potential's cell as it was.", "In our tests the cohesive energies of Th to Cm missed by up to 1 eV per atom.", "The states at the Fermi level are averaged over about 0.1 eV.", "Our list of phases has no other structure of this formula, so none was compared.", "Few compounds of Pa have been made, so a missing competing phase is likelier than usual.", "Protactinium has no stable isotope, so this crystal is radioactive.", "DFT can miss strong correlation in the 5f bands of protactinium, so the real states at the Fermi level may be quite different."], "caution": "Some of these results are doubtful; see the notes after them.", "structure": {"cell": {"a": 3.894, "c": 6.811}, "sites": [["Pa", "2d", "1/3", "2/3", 0.2888], ["As", "1a", 0, 0, 0], ["N", "2d", "1/3", "2/3", 0.6223]], "relaxed_in": "r²SCAN", "before_relaxation": {"source": "a guess, made by putting other elements into another crystal's structure, and relaxing or resizing it with learned potentials", "space_group": "P-3m1", "cell": {"a": 3.891, "c": 6.804}, "sites": [["Pa", "2d", "1/3", "2/3", 0.2876], ["As", "1a", 0, 0, 0], ["N", "2d", "1/3", "2/3", 0.625]]}}, "values": {"formation_energy_eV_per_atom": -1.847, "energy_above_hull_meV_per_atom": 0, "cohesive_energy_eV_per_atom": 6.89, "band_gap_eV": 0.0, "states_at_fermi_level_per_eV_per_atom": 0.36, "unenhanced_sommerfeld_coefficient_mJ_per_K2_per_mol_of_atoms": 0.85, "density_g_per_cm3": 10.49, "volume_Å3_per_atom": 17.88, "magnetic_order": "ferromagnetic", "kind_of_order_is_decided_in_this_method": false, "net_moment_μB_per_formula_unit": 0.93, "formation_energy_with_spin_orbit_eV_per_atom": -1.875, "band_gap_with_spin_orbit_eV": 0.0, "states_at_fermi_level_with_spin_orbit_per_eV_per_atom": 0.46, "dimensions_of_bonding": 3, "is_polar": false, "nearest_neighbours_Å": {"Pa–N": 2.27, "Pa–As": 2.99}, "neighbours": {"Pa": "4 N (1 at 2.27 and 3 at 2.33 Å) and 3 As at 2.99 Å", "As": "6 Pa at 2.99 Å", "N": "4 Pa (1 at 2.27 and 3 at 2.33 Å)"}, "shortest_distances_of_other_pairs_Å": {"Pa–Pa": 3.65}, "lowest_mixture_of_other_formulas": [{"formula": "Pa3AsN4", "space_group": "P4/mmm", "share_of_atoms": 0.8, "formation_energy_eV_per_atom": -1.906, "structure_is_from": "Alexandria"}, {"formula": "PaAs", "space_group": "Fm-3m", "share_of_atoms": 0.2, "formation_energy_eV_per_atom": -1.205, "structure_is_from": "the Materials Project"}], "energy_above_that_mixture_meV_per_atom": -82}, "notes_on_the_results": {"notes": ["Through its 3 As and 4 N, Pa shares edges with 12 Pa, and corners with 3 Pa.", "The formation energy is relative to tetragonal Pa, black As (not its usual form) and N₂ molecules.", "The relaxed crystal is itself among the listed phases, one built by analogy with a form of U₂AsN₂.", "The magnetic order is undecided, since the lowest states are too close to rank with confidence. DFT often gives a metal weak moments that the real one lacks, so this one's may not be real."]}, "run_times": {"relaxation_and_ground_state": ["The learned potential PET-MAD, first guess at the structure, which DFT may not use (5 atoms): 11 s on 4 vCPUs (AMD EPYC).", "r²SCAN single point, 11 runs: from 7 s (5 atoms, 144 k-points, spin-polarised) to 27 s (5 atoms, 1,352 k-points, spin-polarised) on 4 vCPUs (Intel Xeon), summing to 2.6 min.", "r²SCAN single point, 6 runs (spin-polarised): from 6 s (10 atoms, 676 k-points) to 24 s (20 atoms, 144 k-points, light settings) on 16 vCPUs, summing to 90 s.", "r²SCAN relaxation, 2 runs (spin-polarised): 10 s (10 atoms, 225 k-points, 5 steps) and 15 s (5 atoms, 576 k-points, 6 steps) on 16 vCPUs (Intel Xeon).", "r²SCAN single point with band energies (5 atoms, 1,352 k-points, bands at 320 k-points, spin-polarised): 21 s on 16 vCPUs (Intel Xeon).", "r²SCAN single point with band energies (5 atoms, 1,352 k-points, bands at 9 k-points, spin-polarised): 34 s on 4 vCPUs (Intel Xeon).", "r²SCAN single point with density of states (5 atoms, 243 k-points, 1,944-point k-mesh for the density of states, spin-polarised): 18 s on 4 vCPUs (Intel Xeon).", "r²SCAN+SOC single point with density of states (5 atoms, 243 k-points, 1,944-point k-mesh for the density of states): 20 s on 16 vCPUs (Intel Xeon).", "Together these used 56 vCPU-minutes."]}}